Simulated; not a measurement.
{"formula": "BaPt2In", "space_group": "P6_3/mmc", "property": "orbital make-up of the electronic states", "method": {"name": "r²SCAN, with Löwdin's projections of the states", "program": "our DFT code", "known_error": "In our tests on 61 crystals, our DFT code and VASP agreed within 0.05 eV on a centre and 1 point on a share nine times in ten, but another choice of orbitals often changes a share by 10 to 60% of itself, and typically moves a centre by 0.1 eV, or by 0.3 for an early metal's d and 0.7 for a metal's p."}, "notes": ["Our DFT code projects the states on free atoms' orbitals, made orthogonal by Löwdin's method, and our own script averages over energy, so counts and shares are approximate.", "A shell's centre is the mean energy of the middle 80% of its filled states, over all its element's atoms, and its marks are the means around their 10% and 90% points. Its count includes its share of the bonds, so a formally empty shell has one too.", "Energies are from the Fermi level, and states are counted down to −12 eV, or −17 for Ba 5p, In 5s and In 5p. A shell may have gaps between its marks, so its centre is a mean and needn't be a level. Weight in a distant band can pull a mark far out, and the centre too.", "Densities of states are of both spins, and are converged to about 5%, except beside narrow peaks and in dips. Those at the Fermi level are averaged over about 0.1 eV, so beside a steep edge they take in its tail.", "The rest of the states lies in shells that aren't named, such as most elements' outer s, or in no orbital, as between the atoms. Most metals' empty p shells aren't projected on, so their neighbours' counts and shares take in part of that weight.", "The empty d shell of Ba is projected on for the shares, and not for the counts.", "The d shell of Ba is wide enough to take in part of the neighbours' states, so its weight at the Fermi level can be too high.", "These states are calculated without spin–orbit coupling, which would split Ba 5p, In 5p and Pt 5d."], "caution": "The crystal's structure or ground state is in some doubt; see the notes after the results.", "structure": {"cell": {"a": 4.655, "c": 11.105}, "sites": [["Ba", "2c", "1/3", "2/3", 0.25], ["Pt", "4f", "1/3", "2/3", 0.5403], ["In", "2a", 0, 0, 0]], "relaxed_in": "r²SCAN", "starting_structure": "a calculated one from the Alexandria database"}, "values": {"filled_shells": {"Ba 5p": {"electrons_per_atom": 6.0, "centre_eV": -13.63, "lower_mark_eV": -13.8, "upper_mark_eV": -13.3}, "Pt 5d": {"electrons_per_atom": 9.2, "centre_eV": -2.81, "lower_mark_eV": -4.5, "upper_mark_eV": -1.4}, "In 5s": {"electrons_per_atom": 1.3, "centre_eV": -6.18, "lower_mark_eV": -7.9, "upper_mark_eV": -1.7}, "In 5p": {"electrons_per_atom": 2.3, "centre_eV": -3.12, "lower_mark_eV": -6.3, "upper_mark_eV": -0.5}}, "states_at_the_fermi_level_per_eV_per_atom": 0.37, "mean_states_per_eV_per_atom_in_ranges_from_the_fermi_level": {"−1.5 to 0 eV": 0.66, "−0.3 to 0 eV": 0.4, "0 to 0.3 eV": 0.37, "0 to 1.5 eV": 0.46}, "shares_at_the_fermi_level_percent": {"Pt 5d": 30, "In 5p": 28, "Ba 5d": 19, "In 5s": 3, "the rest": 19}, "states_at_the_fermi_level_per_eV_per_atom_of_its_element": {"Ba 5d": 0.28, "Pt 5d": 0.22, "In 5s": 0.05, "In 5p": 0.41}}, "ground_state": {"method": "r²SCAN", "program": "our DFT code", "energy_above_hull_meV_per_atom": 37, "magnetic_order": "none"}, "notes_on_the_results": {"notes": ["Within 1.5 eV of the Fermi level the density of states, per eV and atom and averaged over about 0.1 eV, is highest (2.46) at the lower end of that range. Within 1.5 eV of the Fermi level it is lowest (0.36) at +0.45 eV.", "The remaining notes are on the crystal's structure and ground state.", "Another structure of this formula, one from Alexandria in space group R-3m, lies 10 meV per atom below the crystal."]}, "run_times": {"this_property": ["Our DFT code, r²SCAN single point with density of states, 2 runs (8 atoms, 324 k-points, 1,536-point k-mesh for the density of states): 85 to 91 s each on 4 vCPUs (Intel Xeon).", "Of these, the runs added for the analysis of the shells (methods run: r²SCAN) used 6.1 vCPU-minutes.", "Of these, the runs added for the analysis of the Fermi level (methods run: r²SCAN) used 5.7 vCPU-minutes.", "A calculation may also rest on runs that weren't added for it."]}}